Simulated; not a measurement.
{"formula": "C28H14Cl2N4", "space_group": "P-1", "property": "band gap", "method": {"name": "HSE06, without phonons or spin–orbit coupling, but for the values that name the coupling", "program": "dft", "known_error": ""}, "notes": ["The change that spin–orbit coupling makes to the gap is from HSE06 made self-consistent with it.", "Coordinates of k are in the reciprocal axes of the conventional cell."], "structure": {"cell": {"a": 7.16, "b": 7.974, "c": 9.803, "alpha": 67.23, "beta": 78.04, "gamma": 86.92}, "sites": [["C", "2i", 0.0051, 0.2426, 0.242], ["C", "2i", 0.0263, 0.9514, 0.8719], ["C", "2i", 0.0678, 0.1709, 0.9816], ["C", "2i", 0.0944, 0.1252, 0.8593], ["C", "2i", 0.2347, 0.756, 0.3973], ["C", "2i", 0.2826, 0.7306, 0.2616], ["C", "2i", 0.2924, 0.9131, 0.4062], ["C", "2i", 0.3694, 0.6878, 0.9711], ["C", "2i", 0.3885, 0.8625, 0.1311], ["C", "2i", 0.4057, 0.0467, 0.2797], ["C", "2i", 0.4176, 0.6658, 0.8338], ["C", "2i", 0.434, 0.8399, 0.988], ["C", "2i", 0.4536, 0.0231, 0.1398], ["C", "2i", 0.47, 0.2049, 0.2897], ["H", "2i", 0.118, 0.3023, 0.9704], ["H", "2i", 0.1478, 0.6539, 0.4953], ["H", "2i", 0.2321, 0.6069, 0.2583], ["H", "2i", 0.2522, 0.9369, 0.5099], ["H", "2i", 0.2808, 0.5836, 0.0659], ["H", "2i", 0.3666, 0.5458, 0.8245], ["H", "2i", 0.4293, 0.2218, 0.3965], ["N", "2i", 0.0505, 0.3788, 0.2468], ["N", "2i", 0.0526, 0.9141, 0.749], ["Cl", "2i", 0.2145, 0.2716, 0.6866]], "relaxed_in": "r²SCAN+rVV10", "starting_structure": "a measured one from the Crystallography Open Database"}, "values": {"band_gap_eV": 0.38, "gap_type": "direct", "valence_top_at": "zone-boundary point k = (0, 0, 0.5)", "conduction_bottom_at": "zone-boundary point k = (0, 0, 0.5)", "least_direct_gap_eV": 0.38, "band_gap_with_spin_orbit_eV": 0.38, "least_direct_gap_with_spin_orbit_eV": 0.38}, "ground_state": {"method": "r²SCAN+rVV10", "program": "dft", "energy_above_hull_meV_per_atom": 317, "band_gap_eV": 0.2, "magnetic_order": "none"}, "notes_on_the_results": {"notes": ["The valence bands are as high at a point near k = (0, 0.26, 0.49), to within 0.01 eV.", "The conduction bands are as low at Γ, to within 0.01 eV.", "The remaining notes are on the crystal's structure and ground state.", "Its volume ends 6% smaller than in the measured structure from which it began. The calculation leaves out thermal and zero-point expansion."]}, "run_times": {"this_property": ["HSE06 single point with band energies, 2 runs (48 atoms, 36 k-points, bands at 7 k-points): 43 to 44 s each on 32 vCPUs (Intel Xeon).", "HSE06 single point with band energies, 2 runs (48 atoms, 12 k-points, bands at 7 k-points): 19 to 20 s each on 16 vCPUs (AMD EPYC).", "r²SCAN+SOC single point with band energies (48 atoms, 36 k-points, with a search for the band edges over many further k-points): 48 s on 16 vCPUs (Intel Xeon).", "HSE06+SOC single point with band energies, 2 runs (48 atoms, 12 k-points): 2.2 min (bands at 4 k-points) and 2.4 min (bands at 7 k-points) on 32 vCPUs (Intel Xeon).", "r²SCAN single point, 2 runs (48 atoms): 5 s (24 k-points) and 13 s (96 k-points) on 16 vCPUs (AMD EPYC).", "r²SCAN single point with band energies, 2 runs (48 atoms, 48 k-points): 17 s (bands at 156 k-points) and 22 s (bands at 52 k-points) on 16 vCPUs.", "Together these used 3.9 vCPU-hours."]}}